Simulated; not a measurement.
{"formula": "TbTaO4", "space_group": "C2/c", "property": "point defect", "of": {"defect": "Ta on Tb's site"}, "method": {"name": "DD-RSH-CAM supercell at one k-point, with the atoms held where r²SCAN left them after a search in PBEsol, and corrected for its size", "program": "VASP 6.6.1, with our DFT code for the band gap and the permittivities, and pydefect 0.10.1 for the correction"}, "notes": ["Charges from +2 to −4 were calculated, in a supercell of 60 atoms whose images lie 9.9 Å apart. There, at one mean-value k-point, away from Γ, VASP relaxed 33 defect structures with PBEsol, and then, with r²SCAN, the best at each charge that the defect held. A relaxation stops, often at its first step in the second functional, once it is predicted to gain under 4 meV more in the first or 8 meV in the second, and that gain is counted. One that runs out of steps may have up to 50 meV left. The size correction (after Kumagai and Oba) uses a static permittivity of 13 to 30 by axis.", "Where Ta has a partly filled d or f shell, its levels are less sure, since its structures and spins come from semilocal functionals, and a hybrid too can misplace such a shell.", "Each charge's spin was chosen at a k-point that splits degenerate levels, and in PBEsol unless another came close there, so a higher one may be the true one. Only the nearest neighbours are listed, so longer bonds may be left out.", "The remaining notes are on the crystal's structure and ground state.", "Tb is calculated as trivalent, with its 4f electrons held in the core, so their moment and levels are left out. Its PAW file is pslibrary's, regenerated with an added f projector that was set by agreement with VASP.", "Tb's filled 4f level can really lie above the anions' bands, and narrow the gap greatly.", "The gap in r²SCAN is usually too narrow, unless a real 4f level lies inside it.", "The ground state's values with spin–orbit coupling are our DFT code's without it, plus the changes that VASP finds in r²SCAN, since our DFT code can't add it with our PAW files that hold 4f electrons in the core."], "caution": "Some of these results are doubtful; see the notes after them.", "structure": {"cell": {"a": 7.01, "b": 10.995, "c": 5.07, "beta": 130.61}, "sites": [["Tb", "4e", 0, 0.1313, 0.25], ["Ta", "4e", 0, 0.6017, 0.25], ["O", "8f", 0.1564, 0.2905, 0.6602], ["O", "8f", 0.2421, 0.4686, 0.21]], "relaxed_in": "r²SCAN", "starting_structure": "a calculated one from the Materials Project"}, "values": {"host_band_gap_eV": 6.97, "stable_charges": null, "transition_levels": [{"charges": "+2/+1", "above_valence_band_eV": 4.42, "below_conduction_band_eV": 2.55}, {"charges": "+1/0", "above_valence_band_eV": 5.6, "below_conduction_band_eV": 1.37}, {"charges": "0/-2", "above_valence_band_eV": null, "below_conduction_band_eV": null}, {"charges": "-2/-3", "above_valence_band_eV": null, "below_conduction_band_eV": null}, {"charges": "-3/-4", "above_valence_band_eV": null, "below_conduction_band_eV": null}]}, "ground_state": {"method": "r²SCAN", "program": "our DFT code", "energy_above_hull_meV_per_atom": 0, "magnetic_order_without_4f_moments": "none"}, "notes_on_the_results": {"notes": ["VASP then ran DD-RSH-CAM on seven of the defect's structures and on the perfect cell, with the atoms held. Those are the states that were stable in r²SCAN or might become so, with any other spin that lay lowest in PBEsol but that neither of the two could hold, and the hybrid hasn't tested any other charge. The valence-band top is the perfect cell's highest level, moved by r²SCAN's step from its k-point to the true top, and the gap of 7.0 eV is DD-RSH-CAM's by our DFT code. These values leave out spin–orbit coupling, which narrows the ground state's gap by 0.04 eV. The 4f electrons of Tb are held in the core, so any band edge, level or trapping that they would bring is left out. DD-RSH-CAM's share of exact exchange falls from 100% at short range to 23% at long range, which is the inverse of the crystal's electronic permittivity, and is half way between at 0.3 Å. Where a band edge is made of d levels whose shell isn't full, DD-RSH-CAM's gap can be far too wide: by 1 to 3 eV in the monoxides from MnO to NiO (Liu et al., 2020, J. Phys.: Condens. Matter 32, 015502). In our tests it is 0.7 eV too wide in TiO₂, whose shell is empty, and in LiCoO₂, whose cobalt has no moment, it is 6.5 eV where HSE06 gives 4.2.", "The study in r²SCAN has these doubts. At a charge of −2, but for the move of the conduction-band bottom to HSE06's, electrons are bound hardly more deeply than in the perfect crystal, if at all, and may lie on the host. So that charge isn't counted. Whether a charge more negative than −1 is stable isn't known, since that turns on an energy that this method can't give. The hybrid ran only on its structures, so a level beside a charge of −2 isn't settled here either.", "As the Fermi level rises through the gap, the defect's charge seems to go from +2 to +1, then 0, then −2, then −3, then −4. (+2/+1) lies 4.42 eV above the valence-band top and 2.55 eV below the conduction-band bottom. (+1/0) lies 5.60 eV above the valence-band top and 1.37 eV below the conduction-band bottom. (0/−2) isn't settled, and came out 6.02 eV above the valence-band top and 0.95 eV below the conduction-band bottom. It takes more than one electron at once, but there the charge −1 lies 0.02 eV higher, so near that a negative U isn't shown. (−2/−3) isn't settled, and came out 6.22 eV above the valence-band top and 0.76 eV below the conduction-band bottom. (−3/−4) isn't settled, and came out 6.28 eV above the valence-band top and 0.70 eV below the conduction-band bottom.", "Counting from the valence-band top, the study from r²SCAN's energies, in HSE06's gap of 5.7 eV, has (+2/+1) at 3.95 eV; (+1/0) at 4.85 eV; (0/−1) at 5.19 eV; (−1/−2) at 5.44 eV; (−2/−4) at 5.54 eV. That puts (+2/+1) 1.75 eV, (+1/0) 0.85 eV, (0/−1) 0.52 eV, (−1/−2) 0.26 eV and (−2/−4) 0.16 eV below HSE06's conduction-band bottom. Not all of that study's levels are settled.", "At a charge of +2, it has 8 O at 2.04 to 2.33 Å, where Tb had 8 O at 2.31 to 2.46 Å. At a charge of +1, with one unpaired electron and 91% of the atoms' spin on one Ta, it has 8 O at 2.14 to 2.32 Å, where Tb had 8 O at 2.31 to 2.46 Å. At a charge of 0, with two unpaired electrons and 81% of the atoms' spin on one Ta, it has 8 O at 2.14 to 2.60 Å, where Tb had 8 O at 2.31 to 2.46 Å. At a charge of −2, with two unpaired electrons and 90% of the atoms' spin on four Ta, it has 7 O at 2.05 to 2.29 Å, where Tb had 8 O at 2.31 to 2.46 Å (of which 1 O is now 2.73 Å away). At a charge of −3, with one unpaired electron and 59% of the atoms' spin on one Ta, it has 4 O at 2.03 to 2.11 Å, where Tb had 8 O at 2.31 to 2.46 Å (of which 4 O are now 3.25 to 3.52 Å away), and lies 1.3 Å off the site.", "At a charge of −1, DD-RSH-CAM leaves a force of 1.6 eV/Å, net of any in the perfect cell, on an atom of a localised state that misses being stable by 0.02 eV, so that state might gain up to some tenths of an eV by relaxing.", "In r²SCAN another spin lay about as low at a charge of 0 and −1. The hybrid may not have been run with that spin, so such a charge may be more stable than it seems here.", "Another form of this crystal is 4 meV per atom lower, so this one may be unstable to a distortion that this supercell can't hold."], "on_the_method": {"known_error": "This sort of defect wasn't checked systematically, but donors' levels deeper than 0.1 eV were 0.4 eV from measured ones on average, and anion vacancies' 0.2 eV."}}, "run_times": {"this_property": ["Our DFT code, r²SCAN DFPT permittivity and Born charges with their ground state (12 atoms, 75 k-points, 144-point k-mesh for the field's response in a reduced basis, 672-point k-mesh for the sum of the electric susceptibility): 5.8 min on 4 vCPUs (Intel Xeon Platinum 8488C).", "Our DFT code, RPA@r²SCAN dielectric matrix at one q-point with its ground state (12 atoms, 4 k-points, 1,331 empty bands, 150 eV screening cutoff): 16 s on 16 vCPUs (AMD EPYC).", "Our DFT code, DD-RSH-CAM single point (12 atoms, 45 k-points): 34 s on 16 vCPUs (Intel Xeon).", "Our DFT code, DD-RSH-CAM's screened stand-in single point with band energies (12 atoms, 45 k-points, bands at 5 k-points): 1.8 min on 16 vCPUs (Intel Xeon).", "Our DFT code, r²SCAN single point (12 atoms, 75 k-points): 6 s on 4 vCPUs (AMD EPYC).", "Our DFT code, HSE06 single point with band energies (12 atoms, 45 k-points, bands at 5 k-points): 50 s on 16 vCPUs (AMD EPYC).", "Our DFT code, r²SCAN single point with band energies (12 atoms, 128 k-points, bands at 4 k-points): 6 s on 4 vCPUs (AMD EPYC).", "Our DFT code, r²SCAN DFPT Γ-point phonons, permittivity and Born charges with their ground state (12 atoms, 75 k-points, 144-point k-mesh for the field's response in a reduced basis, 672-point k-mesh for the sum of the electric susceptibility): 3.7 min on 16 vCPUs (AMD EPYC).", "pydefect, finite-size charge corrections, 40 runs: 2 to 3 s each on 4 vCPUs, summing to 81 s.", "Its runs, timed or not, include those on the perfect crystal, and the semilocal search for the defect's structures."]}}